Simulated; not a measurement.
{"formula": "BaLaAgSe3", "space_group": "Cmcm", "property": "Seebeck coefficient against doping and temperature", "of": {"carriers": "holes"}, "method": {"name": "Boltzmann equation at a constant relaxation time, on r²SCAN's bands with spin–orbit coupling and without rVV10", "program": "The DFT code and BoltzTraP2 26.3.1", "known_error": "In our only tests with gaps over 1 eV in r²SCAN, on three oxides and TiCoSb, whose gaps reach 2.2 eV, it fell short of all 14 measured coefficients, typically by a third. Our checks add no k-points between the lines that a note describes, so a value can occasionally be off by several times what they show, above all where many bands cross near an edge, as in a supercell."}, "notes": ["Each mass is that of one parabolic band with as many holes and the same conductivity or Seebeck coefficient.", "The values without an axis are for grains of all orientations side by side.", "While one sign of carrier conducts, the coefficient depends on how the relaxation time changes with energy, and not on its length. The second set of values has scattering in proportion to the density of states, which in doped crystals missed measurements by more, nearly always falling short, and sometimes had the wrong sign.", "The highest power factor is sought among the dopings of 10¹⁷ to 10²¹ per cm³ that give the coefficient the carriers' own sign, and leave the Fermi level within 0.5 eV of the gap.", "Doping only moves the Fermi level in the static crystal's bands, which is crude at 10²¹ per cm³. Phonon drag and polarons are left out, and whether the crystal can be so doped or so heated isn't calculated.", "The remaining notes are on the crystal's structure and ground state.", "r²SCAN+rVV10 puts Cu's and Ag's filled d levels too high, so such a compound's gap is typically 0.6 to 1.1 eV too narrow, and can close."], "values": {"net_doping_per_cm3": [1e+18, 1e+19, 1e+20, 1e+21], "seebeck_coefficient_microvolt_per_K": {"300 K": [496, 304, 145, 43], "600 K": [615, 418, 231, 89], "900 K": [682, 485, 292, 129]}, "seebeck_coefficient_with_scattering_by_density_of_states_microvolt_per_K": {"300 K": [399, 210, 77, 4], "600 K": [522, 327, 149, 23], "900 K": [592, 395, 205, 49]}, "seebeck_coefficient_by_axis_microvolt_per_K": {"a": {"300 K": [475, 284, 136, 48], "600 K": [608, 412, 229, 95], "900 K": [683, 485, 293, 133]}, "b": {"300 K": [508, 316, 151, 49], "600 K": [624, 427, 239, 94], "900 K": [688, 491, 297, 128]}, "c": {"300 K": [520, 327, 152, 25], "600 K": [614, 416, 224, 72], "900 K": [674, 476, 282, 122]}}, "conductivity_over_relaxation_time_1e18_per_ohm_m_s": {"300 K": [0.032, 0.31, 2.7, 18], "600 K": [0.025, 0.25, 2.3, 17], "900 K": [0.02, 0.2, 1.9, 15]}, "conductivity_over_relaxation_time_by_axis_1e18_per_ohm_m_s": {"a": {"300 K": [0.043, 0.41, 3.3, 22], "600 K": [0.031, 0.3, 2.8, 21], "900 K": [0.024, 0.24, 2.3, 18]}, "b": {"300 K": [0.029, 0.29, 2.7, 20], "600 K": [0.025, 0.25, 2.4, 19], "900 K": [0.021, 0.21, 2.0, 16]}, "c": {"300 K": [0.022, 0.22, 2.2, 13], "600 K": [0.019, 0.19, 1.8, 12], "900 K": [0.015, 0.15, 1.4, 10]}}, "undoped_seebeck_coefficient_microvolt_per_K": {"900 K": -278}, "undoped_seebeck_coefficient_with_scattering_by_density_of_states_microvolt_per_K": {"900 K": -617}, "undoped_seebeck_coefficient_by_axis_microvolt_per_K": {"a": {"900 K": -428}, "b": {"900 K": -117}, "c": {"900 K": -172}}, "undoped_conductivity_over_relaxation_time_1e18_per_ohm_m_s": {"900 K": 6.9e-05}, "undoped_conductivity_over_relaxation_time_by_axis_1e18_per_ohm_m_s": {"a": {"900 K": 9.9e-05}, "b": {"900 K": 6.1e-05}, "c": {"900 K": 4.6e-05}}, "undoped_carriers_of_each_sign_per_cm3": {"900 K": 1300000000000000.0}, "fermi_level_below_the_valence_band_top_eV": {"300 K": [-0.08, -0.01, 0.07, 0.24], "600 K": [-0.23, -0.11, 0.02, 0.22], "900 K": [-0.41, -0.23, -0.05, 0.19]}, "conductivity_mass_in_electron_masses": {"300 K": [0.89, 0.91, 1.0, 1.5], "600 K": [1.1, 1.1, 1.2, 1.7], "900 K": [1.4, 1.4, 1.5, 1.9]}, "seebeck_mass_in_electron_masses": {"300 K": [1.0, 1.1, 1.3, 1.4], "600 K": [1.3, 1.3, 1.3, 1.6], "900 K": [1.4, 1.4, 1.5, 1.6]}, "highest_power_factor_over_relaxation_time_1e10_W_per_m_K2_s": {"300 K": 5.9, "600 K": 15, "900 K": 25}, "doping_at_that_power_factor_per_cm3": {"300 K": 1e+20, "600 K": 4e+20, "900 K": 7e+20}, "seebeck_coefficient_at_that_power_factor_microvolt_per_K": {"300 K": 123, "600 K": 143, "900 K": 151}, "gap_of_these_bands_eV": 1.81}, "structure": {"cell": {"a": 4.375, "b": 14.167, "c": 11.079}, "sites": [["Ag", "4c", 0, 0.4714, 0.25], ["Ba", "4c", 0, 0.7497, 0.25], ["La", "4a", 0, 0, 0], ["Se", "4c", 0, 0.0813, 0.25], ["Se", "8f", 0, 0.3591, 0.0605]], "relaxed_in": "r²SCAN+rVV10", "starting_structure": "a calculated one from the Alexandria database"}, "ground_state": {"method": "r²SCAN+rVV10", "program": "dft", "energy_above_hull_meV_per_atom": 0, "magnetic_order": "none"}, "notes_on_the_results": {"notes": ["The bands have a gap of 1.81 eV, against a gap of 1.89 eV without spin–orbit coupling. r²SCAN puts empty f bands too low and filled ones too high, so these results would be unreliable if the narrow f bands of La lay near a band edge, which this calculation doesn't tell.", "Within 0.3 eV of their top, the valence bands have maxima at Γ (one valley), at Γ (one valley, 0.05 eV lower) and at Γ (one valley, 0.28 eV lower).", "The sums count the calculated bands' states within 1.2 eV of the band edges, with BoltzTraP2's limit on the Fermi function's argument (fd._FD_XMAX) set to 60. For the second set, our script finds the mean squared velocity at each energy in bins of 0.005 meV, on up to eight randomly shifted k-meshes.", "BoltzTraP2 interpolated the bands from 468 k-points that symmetry leaves distinct, and misses further points near the edges by about 2 meV. The crystal's lattice planes lie up to 11.1 Å apart, so each k-point near a band edge was put on a line of 16 across the zone, at right angles to those planes. As a check, the sums were repeated with lines of half as many, and with a Fourier series that is smoother from one line to the next, each time with other random shifts. That changes the given tables of Seebeck coefficients and conductivities by 2% or less, with a coefficient's size taken as at least 86 μV/K and at most 500.", "The undoped values hang on the gap, and the coefficient above all on the assumption that electrons and holes have the same relaxation time. At 900 K they hold only for a perfect crystal, since a real one's defects can outnumber so few carriers. At 300 and 600 K so few carriers cross the gap that they aren't given."]}, "run_times": {"this_property": ["r²SCAN single point, 2 runs (12 atoms): 9 s (24 k-points) and 11 s (108 k-points) on 4 vCPUs (AMD EPYC).", "r²SCAN single point with band energies, 3 runs (12 atoms, 24 k-points): from 7 s (bands at 8 k-points) to 17 s (bands at 53 k-points) on 4 vCPUs (AMD EPYC), summing to 35 s.", "r²SCAN+SOC single point with band energies, 3 runs (12 atoms, 24 k-points): from 20 s (bands at 30 k-points) to 87 s (bands at 95 k-points) on 16 vCPUs, summing to 2.2 min.", "r²SCAN+SOC single point with band energies, 2 runs (12 atoms, 24 k-points): 2.9 min (bands at 180 k-points) and 3.4 min (bands at 179 k-points) on 16 vCPUs (Intel Xeon).", "BoltzTraP2, band interpolation and Boltzmann transport, 3 runs (12 atoms, 12 bands): from 11 s (252 irreducible k-points) to 13 s (468 irreducible k-points) on 4 vCPUs (Intel Xeon), summing to 35 s.", "BoltzTraP2, band interpolation and search for valleys (12 atoms, 12 bands, 115 irreducible k-points): 3 s on 4 vCPUs (AMD EPYC).", "Together these used 2.4 vCPU-hours."]}}